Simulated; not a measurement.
{"formula": "Rh2MoO6", "space_group": "P4_2/mnm", "property": "relaxed structure and formation energy", "method": {"name": "r²SCAN", "program": "dft", "known_error": "On oxides and halides in our tests, it missed measured formation enthalpies by 0.07 eV per atom and volumes by 1% on average. Its competing phases and elements may have used any of our builds. Put on one zero, their energies agreed within 0.13 meV per atom in nine of ten, but about one magnetic run in fifty ended in another state."}, "notes": ["A learned potential took the relaxation's first steps, and DFT finished it. No distortion of lower symmetry was looked for, except any that an order of spins or orbitals brings, so the crystal may be unstable against one.", "The hull is built from a list of measured and predicted phases of these elements, in the same method. Most of those were relaxed by a learned potential and then loosely by DFT, which in a few left the potential's cell as it was.", "In our tests the cohesive energies of 22 transition metals missed by 0.4 eV per atom on average, and a compound carries its elements' errors in proportion.", "The states at the Fermi level are averaged over about 0.1 eV.", "A label such as O1 counts that element's sites, in the structure's order.", "The formation energy is relative to fcc Rh, bcc Mo and O₂ molecules.", "Our list of phases has no other structure of this formula, so none was compared."], "values": {"formation_energy_eV_per_atom": -1.43, "energy_above_hull_meV_per_atom": 0, "cohesive_energy_eV_per_atom": 5.16, "band_gap_eV": 0.0, "states_at_fermi_level_per_eV_per_atom": 0.27, "unenhanced_sommerfeld_coefficient_mJ_per_K2_per_mol_of_atoms": 0.64, "density_g_per_cm3": 6.85, "volume_Å3_per_atom": 10.71, "magnetic_order": "none", "dimensions_of_bonding": 3, "is_polar": false, "nearest_neighbours_Å": {"Mo–O": 1.91, "Rh–O": 1.98}, "neighbours": {"Rh": "6 O (2 at 1.98, 2 at 2.00 and 2 at 2.04 Å) [RhO₆ octahedron, angles 78 to 101°]", "Mo": "6 O (4 at 1.91 and 2 at 1.97 Å) [MoO₆ octahedron, angles 84 to 96°]", "O1": "1 Mo at 1.97 Å and 2 Rh at 2.00 Å", "O2": "1 Mo at 1.91 Å and 2 Rh at 1.98 and 2.04 Å"}, "shortest_distances_of_other_pairs_Å": {"Rh–Mo": 3.01, "Rh–Rh": 3.06}, "lowest_mixture_of_other_formulas": [{"formula": "Rh2O3", "space_group": "Pbcn", "share_of_atoms": 0.494, "formation_energy_eV_per_atom": -0.894, "structure_is_from": "the Materials Project"}, {"formula": "Mo9O26", "space_group": "P2/c", "share_of_atoms": 0.432, "formation_energy_eV_per_atom": -2.093, "structure_is_from": "the Materials Project"}, {"formula": "RhO2", "space_group": "P4_2/mnm", "share_of_atoms": 0.074, "formation_energy_eV_per_atom": -0.956, "structure_is_from": "the Materials Project"}], "energy_above_that_mixture_meV_per_atom": -13}, "measured": ["Measured at an unlisted temperature: a = 4.606 Å and c = 9.063 Å (Comptes Rendus Hebdomadaires des Seances de l'Academie des Sciences, Serie C, Sciences Chimiques 284, 921, 1977; COD 1008254). The relaxed volume is 0.2% larger. In the measured cell, the relaxed fractional coordinates put every atom within 0.10 Å of its measured place.", "Measured: volume 10.68 Å³/atom (diffraction)."], "structure": {"cell": {"a": 4.61, "c": 9.07}, "sites": [["Rh", "4e", 0, 0, 0.3314], ["Mo", "2a", 0, 0, 0], ["O", "4f", 0.3019, 0.3019, 0], ["O", "8j", 0.3033, 0.3033, 0.3435]], "relaxed_in": "r²SCAN", "before_relaxation": {"source": "a measured one from the Crystallography Open Database", "space_group": "P4_2/mnm", "cell": {"a": 4.606, "c": 9.063}, "sites": [["Rh", "4e", 0, 0, 0.3333], ["Mo", "2a", 0, 0, 0], ["O", "4f", 0.306, 0.306, 0], ["O", "8j", 0.308, 0.308, 0.3333]]}}, "notes_on_the_results": {"notes": ["Through its 6 O, Rh shares edges with 1 Rh and 1 Mo, and corners with 4 Rh (Rh–O–Rh 126°) and 4 Mo. Through its 6 O, Mo shares edges with 2 Rh, and corners with 8 Rh.", "The relaxed crystal is itself among the listed phases, one from the Materials Project, and the Materials Project or the COD lists a sample in its space group.", "No lower state came from starting with parallel or opposed spins. The first, coarse run had moments, which died in the relaxation.", "It has no gap, as the valence and conduction bands overlap, by at least 0.23 eV."]}, "run_times": {"relaxation_and_ground_state": ["r²SCAN single point, 14 runs (18 atoms): from 10 s (128 k-points, light settings) to 42 s (100 k-points, spin-polarised, light settings) on 4 vCPUs, summing to 5.0 min.", "r²SCAN single point, 4 runs (36 atoms, spin-polarised, light settings): from 13 s (75 k-points) to 31 s (64 k-points) on 16 vCPUs, summing to 77 s.", "r²SCAN relaxation, 2 runs (18 atoms, 192 k-points, spin-polarised, 6 steps): 14 to 20 s each on 16 vCPUs (AMD EPYC).", "r²SCAN single point with band energies, 2 runs (18 atoms, 216 k-points): 12 s (bands at 121 k-points) and 19 s (bands at 367 k-points) on 16 vCPUs (AMD EPYC).", "r²SCAN single point with band energies (18 atoms, 216 k-points, bands at 20 k-points): 15 s on 4 vCPUs (AMD EPYC).", "Together these used 59 vCPU-minutes."]}}